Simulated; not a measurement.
{"formula": "Ba2Sr2Cu3CoO12", "space_group": "Pm", "property": "magnetic ground state among collinear orders", "method": {"name": "r²SCAN", "program": "dft", "known_error": "On oxides and halides that come out as metals without a U in our tests, it told rightly whether a magnet has a net moment or is an antiferromagnet in 25 of 44, and gave moments to 32 of 38 that have no magnetic order. Its competing phases and elements may have used any of our builds. Put on one zero, their energies agreed within 0.13 meV per atom in nine of ten, but about one magnetic run in fifty ended in another state."}, "notes": ["The moments are spins alone, and a site's is that within a sphere whose radius is about 0.4 of its atom's shortest bond.", "A label such as Cu2 counts that element's sites, in the structure's order.", "Moments that are too large can reverse the polarisation's sign, as they do in iron.", "In our tests r²SCAN made most magnetic metals' net moments too large, a few by over half. A weak moment can be several times too large, and even a large one may not be real.", "Without a U, r²SCAN can turn an insulating oxide or halide with moments into a metal."], "caution": "Some of these results are doubtful; see the notes after them.", "values": {"magnetic_order": "ferromagnetic", "kind_of_order_is_decided_in_this_method": false, "net_moment_μB_per_formula_unit": 4.05, "magnetisation_T": 0.2, "site_moments_μB": {"Cu2": -0.04, "Cu3": -0.06, "Co": 2.17, "O1": 0.08, "O2": 0.09, "O3": 0.08, "O4": 0.19, "O5": 0.08, "O6": 0.09, "O7": 0.08, "O8": 0.2, "O9": 0.06, "O10": 0.08, "O11": 0.07, "O12": 0.23, "O13": 0.24, "O14": 0.21, "O15": 0.23, "O16": 0.07}, "spin_polarisation_at_fermi_level_percent": -45, "list_of_orders": [{"order": "parallel spins", "energy_meV_per_magnetic_atom": 0}, {"order": "spins opposed in none of the Co–Co pairs at 3.88 Å and half at 7.78 Å", "energy_meV_per_magnetic_atom": 16.2}, {"order": "spins opposed in half of the Co–Co pairs at 3.88 Å and none at 7.78 Å", "energy_meV_per_magnetic_atom": 20}, {"order": "spins opposed in all of the Co–Co pairs at 3.88 Å and none at 7.78 Å", "energy_meV_per_magnetic_atom": 40}]}, "structure": {"cell": {"a": 7.779, "b": 7.761, "c": 7.782, "beta": 90.15}, "sites": [["Ba", "1a", 0, 0, 0], ["Ba", "1a", 0.4952, 0, 0.0013], ["Ba", "1b", 0.001, 0.5, 0.4949], ["Ba", "1b", 0.4962, 0.5, 1], ["Sr", "1a", 0.0041, 0, 0.4924], ["Sr", "1a", 0.4935, 0, 0.4938], ["Sr", "1b", 0.0024, 0.5, 0.0026], ["Sr", "1b", 0.4931, 0.5, 0.4928], ["Cu", "2c", 0.2482, 0.2501, 0.2488], ["Cu", "2c", 0.248, 0.2501, 0.7467], ["Cu", "2c", 0.7483, 0.25, 0.2484], ["Co", "2c", 0.748, 0.2496, 0.7438], ["O", "1a", 0.2486, 0, 0.2583], ["O", "1a", 0.248, 0, 0.7356], ["O", "1a", 0.7481, 0, 0.2604], ["O", "1a", 0.7482, 0, 0.7418], ["O", "1b", 0.249, 0.5, 0.25], ["O", "1b", 0.2499, 0.5, 0.7436], ["O", "1b", 0.7481, 0.5, 0.2485], ["O", "1b", 0.7473, 0.5, 0.744], ["O", "2c", 0.2428, 0.2549, 0.9963], ["O", "2c", 0.2524, 0.2461, 0.4989], ["O", "2c", 0.4997, 0.25, 0.2588], ["O", "2c", 0.5094, 0.2495, 0.7408], ["O", "2c", 0.7465, 0.2475, 0.5079], ["O", "2c", 0.7513, 0.2536, 0.9843], ["O", "2c", 0.9869, 0.25, 0.7455], ["O", "2c", 0.9969, 0.2495, 0.2489]], "relaxed_in": "r²SCAN", "starting_structure": "a calculated one from the Materials Project"}, "ground_state": {"method": "r²SCAN", "program": "dft", "energy_above_hull_meV_per_atom": 156}, "notes_on_the_results": {"notes": ["By their coarse meshes of k-points, the list's energies can be several meV off.", "The polarisation is averaged over about 0.1 eV, and is negative since it favours the minority spin.", "The magnetic order is undecided, since the lowest states are too close to rank with confidence. One of them has a net moment of 0.6 μB per formula unit, and the values are for another. The pairs that O bridges at over 140° are Co–O–Co at 3.88 Å (179 to 180°).", "No state is clearly lower than this one, of those found from 19 collinear starts. The list's distances and energies, per Co, are from rougher runs with fewer k-points, on the structure relaxed from parallel spins. With the two compared states relaxed and with the full k-points, the best other state lies 0.5 meV per Co lower. That is so slight that parallel spins are shown by convention. The list leaves out the state without moments, which lies at +1062."]}}